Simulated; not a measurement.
{"material": "amorphous Al₅₄Si₃₆La₁₀ oxide", "family": "amorphous high-κ oxides", "design": {"base": "Al", "second": "Si", "second_percent": 36, "third": "La", "third_percent": 10, "fourth": null, "fourth_percent": 0, "nitrogen": 0}, "nominal_atomic_percent": {"Al": 20.15, "La": 3.73, "O": 62.69, "Si": 13.43}, "method": "The learned potential PET-MAD-S 1.6 cooled 6 melts of about 100 atoms (starting temperature 3700 to 4200 K) at 82 to 92 K/ps, with its pressure corrected to DFT's, to 45% of their starting temperature, and then to 300 K in a few ps. r²SCAN+rVV10 then relaxed each glass's atoms and volume at 0 K. Springs kept the hot anions from pairing. So fast a quench leaves more disorder than a real glass has, and the composition may really crystallise or unmix. VASP then calculated the cells in r²SCAN+rVV10 at one k-point, without spin. A cell counts as relaxed if no force is over 0.15 eV/Å. A learned potential proposes how the ions follow a strain or a field, and directions in which it slides are pinned. That can leave one cell's modulus a fifth too high. The moduli are Voigt's averages, an upper bound. Neighbours are counted within 1.32 times the cation's usual distance to its three nearest anions, and their means are over the cations. The mean bond length averages each kind of bond's median. The formation energy is from the elements' crystals and molecules, whose runs had their own cutoff and k-meshes, with no correction. ε∞ and the Born charges are plain r²SCAN's. The spectrum is VASP's r²SCAN+U, with a U of 3 eV on La's 4f shell, in Dudarev's form. It is of independent electrons on a 2×2×2 mesh, with the empty bands raised by HSE06's shift from r²SCAN+U's levels. Tauc's line is fitted where α is 30,000 to 200,000 per cm, and no gap is given where it ends well below the cells' lowest transitions. The index is at 633 nm, from ε∞ in a finite field, with that spectrum's dispersion.", "check_against_measurements": {"summary": "Against measurements on dense films and bulk glasses of oxides and oxynitrides, this method's mean error, and its root-mean-square error in a change, were: density 1% low and 5% (45 cases); Young's modulus 18% low and 21% (29 cases); index 1% high and 3% (34 cases); dielectric constant κ 3% low and 37% (76 cases); Tauc gap 13% low and 23% (31 cases, and 1 with no value). Over amorphous materials of all sorts, they were 1% high and 2% for 50 bond lengths, and 1% high and 13% for 53 coordination numbers. No formation energy or thermal conductivity was compared. Those cases had no U on La, so the Tauc gap and the index with it haven't been compared with measurements.", "properties": {"density": {"bar": "met", "least_change_taken_as_resolved": "12%"}, "Young's modulus": {"bar": "missed, with an error in a change of 21% (23% among films), against a bar of 11% and 64% for predicting no change", "least_change_taken_as_resolved": "26%"}, "refractive index": {"bar": "missed, with an error in a change of 4.1% among films, against a bar of 3.5% and 19% for predicting no change", "least_change_taken_as_resolved": "7%"}, "dielectric constant κ": {"bar": "missed, with an error in a change of 37% (45% among films), against a bar of 15% and 90% for predicting no change", "least_change_taken_as_resolved": "57%"}, "Tauc gap": {"bar": "missed, with an error in a change of 23%, against a bar of 9% and 39% for predicting no change", "least_change_taken_as_resolved": "26%"}, "mean bond length": {"bar": "missed, with an error in a change of 2.7% among films, against a bar of 2% and 22% for predicting no change", "least_change_taken_as_resolved": "4%"}, "mean coordination number": {"bar": "missed, with an error in a change of 13% (15% among films), against a bar of 10% and 69% for predicting no change", "least_change_taken_as_resolved": "17%"}}}, "density_g_per_cm3": {"mean": 3.176, "standard_error": 0.041, "cells": 6}, "youngs_modulus_gpa": {"mean": 95.934, "standard_error": 4.402, "cells": 6}, "refractive_index": {"mean": 1.636, "standard_error": 0.006, "cells": 4}, "static_dielectric_constant": {"mean": 8.061, "standard_error": 0.249, "cells": 4}, "tauc_gap_ev": {"mean": 6.234, "standard_error": 0.067, "cells": 4}, "mean_coordination": {"mean": 4.547, "standard_error": 0.018, "cells": 6}, "mean_bond_length_angstrom": {"mean": 1.867, "standard_error": 0.004, "cells": 6}, "formation_energy_ev_per_atom": {"mean": -3.175, "standard_error": 0.007, "cells": 6}, "reuss_lower_bound_on_youngs_modulus_gpa": 89.825, "neighbours": {"Al": {"O": {"number": 4.339, "median_distance_angstrom": 1.788}}, "La": {"O": {"number": 7.522, "median_distance_angstrom": 2.565}}, "O": {"Al": {"number": 1.389, "median_distance_angstrom": 1.788}, "La": {"number": 0.458, "median_distance_angstrom": 2.565}, "Si": {"number": 0.86, "median_distance_angstrom": 1.624}}, "Si": {"O": {"number": 4.012, "median_distance_angstrom": 1.624}}}, "spectrum": {"note": "Near and below the gap it includes the defect states that so fast a quench leaves.", "photon_energy_ev": [5.2, 5.7, 6.2, 6.7, 7.2, 7.7, 8.2, 8.7, 9.2], "epsilon_2": [0.001, 0.01, 0.03, 0.102, 0.277, 0.538, 0.914, 1.278, 1.655]}, "notes_on_the_results": {"remarks": ["HSE06's highest filled and lowest empty levels at Γ, which may be a defect's, lie 5.76, 5.51, 4.96, 4.97 eV apart in the cells. It puts the six levels on each side of the gap 1.21 eV further apart, on average, than r²SCAN+U does.", "Tauc's line is fitted to the cells' mean r²SCAN+U spectrum of independent electrons, raised by that much, where α is 30,000 to 200,000 cm⁻¹. α first reaches 10,000 cm⁻¹ at 6.45 eV and 100,000 cm⁻¹ at 7.65 eV.", "The cells' own indices are 1.632, 1.650, 1.623, 1.637, and those cells' mean density is 3.171 g/cm³."]}, "run_times": ["melt and quench on the learned potential PET-MAD-S 1.6 (with VASP's single points, to correct its pressure), 6 runs (99 to 102 atoms): 6,544 to 6,949 s each on 4 vCPUs (AMD EPYC).", "r²SCAN+rVV10 relaxation in VASP, 6 runs (99 to 102 atoms): 292 to 784 s each on 16 vCPUs (AMD EPYC).", "r²SCAN response to a field in VASP, 4 runs (99 to 102 atoms): 808 to 1,829 s each on 16 vCPUs (AMD EPYC, Intel Xeon).", "r²SCAN+rVV10 force constants in VASP, 4 runs (99 to 102 atoms): 543 to 954 s each on 16 vCPUs (AMD EPYC, Intel Xeon).", "r²SCAN+rVV10 elastic constants in VASP, 6 runs (99 to 102 atoms): 936 to 1,647 s each on 16 vCPUs (AMD EPYC, Intel Xeon).", "HSE06 levels in VASP, 4 runs (99 to 102 atoms): 123 to 182 s each on 16 vCPUs (AMD EPYC).", "r²SCAN response to a field in VASP (again, by damped steps, as the Born charges had missed their sum rule) (102 atoms): 2,809 s on 16 vCPUs (AMD EPYC).", "r²SCAN+U levels in VASP, 4 runs (99 to 102 atoms): 114 to 196 s each on 4 vCPUs (AMD EPYC, Intel Xeon).", "r²SCAN+U optical spectrum in VASP, 4 runs (99 to 102 atoms): 465 to 600 s each on 16 vCPUs (AMD EPYC, Intel Xeon)."]}